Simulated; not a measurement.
{"material": "amorphous SiO₂/largely crystalline HfO₂ with an oxide layer of Pr, at 10.9×10¹⁴ cations/cm²", "family": "thinner and thicker dipole layers between amorphous silica and largely crystalline hafnia", "design": {"dopant": "Pr", "codopant": null, "share": 50, "cations": 12}, "added_cations_1e14_per_cm2": {"Pr": 10.88}, "method": "Learned potentials made this structure. NEP89 quenched the two films, and PET-MAD relaxed them, and then, with every mass set to 25 u, melted the middle of the stack at 5000 K, held it at 3200 K for 4.5 ps, cooled it to 1400 K in 9 ps and then to 100 K, and relaxed it. r²SCAN in our DFT code at 500 eV (PAW, Γ point, dipole correction) then relaxed it for up to 12 steps, towards 0.12 eV/Å. Atoms tagged 0 stayed where the potentials put them, and those tagged 2 moved as one body. The undoped stacks' and crystalline oxides' values were calculated beforehand in our DFT code, with the same PAW files. A threshold shift is the vacuum step of a blank, which is the same stack with a layer of HfO₂, less this stack's. The learned potential is poor for open 4f shells, so it melted La in place of Pr, and only the DFT relaxation tells the two apart. There Pr is trivalent, with its 4f electrons held in the core, so their levels are left out of the gap. The blank's layer has as many cations as this one. What HSE06 adds to the blank is taken from a blank with eight. No cell was tested for whether bonds still join the silica to the hafnia.", "check_against_measurements": "At this dose the method failed its check. With La, Al and Y, mean shifts from the blank were 0.37 V off, where predicting no shift gives 0.29, though the three came out in the measured order. From the stack with no layer, which wasn't the check's zero, they were 0.20 V off. The measured values were interpolated or scaled from other doses, and the other elements and quantities are unchecked at this one. No measured shift was compared for Pr.", "limits": "There is no silicon channel, gate metal or fixed charge, and the layer was put at the interface by hand. The potentials have no explicit long-range electrostatics. PET-MAD's energies favour large dipoles more than r²SCAN's do, so it probably exaggerates differences between layers. The slab's free faces can set its gap. The melt's height is fixed by an assumed volume for each oxide, which the added thickness mostly repeats.", "note": "This is one small glass. Its step scatters from glass to glass by 0.6 to 1.2 V, depending on the layer, so only the mean of many is a prediction. A state's shares are as our DFT code divides it among the atoms, and another division would give other shares.", "caution": "Some of these results are doubtful; see the notes after them.", "zero_of_the_shifts": "The blank only adds HfO₂ to HfO₂, which should shift nothing, yet its vacuum step lies 0.41 ± 0.05 V from that of the stack with no layer, for an unknown cause. So the zero of these shifts is unsure by about that much, and those from the blank were mostly more negative than the measured ones.", "threshold_shift_of_all_cells_V": {"mean": -0.858, "standard_error": 0.08, "cells": 127, "mean_from_the_stack_with_no_layer": -0.445}, "r2SCAN": {"vacuum_step_hafnia_less_silica_eV": -1.477, "slab_gap_eV": 4.217, "highest_filled_state_shares": {"Si": 0.01, "O": 0.96, "Hf": 0.02, "Pr": 0.02}, "lowest_empty_state_shares": {"Si": 0.0, "O": 0.4, "Hf": 0.6, "Pr": 0.0}, "threshold_shift_V": -0.375, "largest_force_left_eV_per_angstrom": 0.495, "dopants": {"Pr": {"effective_coordination_number": 5.81, "oxygen_bond_angstrom": 2.43, "share_of_its_oxygens_on_Si": 0.64, "share_of_its_oxygens_on_Hf": 0.47}}, "Si_O_Si_bridges": 34, "oxygens_on_one_Si": 28, "O_O_bonds": 0}, "structure_from_the_learned_potentials": {"cell_angstrom": [10.5, 10.5, 31.0], "elements": "Si O O O O O O Si O Si O O Si O Si Si O O O O O O O Si O Si Si Si O Si O O Si O Si O O O Si Si O O O O O O Si Si O O O O O O Si Si O O O O O Si Si O O O O Si O Si O Si Hf O O Hf O O Hf Hf Hf O O Hf O O Hf O O O O O O Hf Hf O O Hf O O O O O O O O Hf O O Hf O O Hf Hf O O Hf O O O O O O Hf O Hf O O O Hf O O O Hf Hf Hf Hf O O O O O Hf Hf Pr O O O O O Pr Pr O Pr O O Pr Pr Pr Pr O O O O O O O Pr Pr O Pr O O Pr", "tags": "111010101010111010011001010101100011111010010110000111001101001101000001211112221112221121212212111211121112221221221211222121111212212121212222111111111111111111111111111111", "positions_angstrom": [[10.048, 4.446, 14.644], [2.675, 0.963, 13.726], [3.429, 4.65, 12.082], [4.388, 4.452, 6.241], [2.919, 7.315, 11.906], [7.135, 4.186, 6.174], [4.912, 2.264, 14.142], [8.097, 5.47, 6.55], [0.896, 2.549, 12.177], [2.338, 1.19, 5.986], [6.204, 1.24, 9.99], [5.652, 2.505, 7.619], [5.752, 7.383, 9.797], [7.222, 6.694, 9.886], [3.166, 3.783, 20.716], [0.326, 8.301, 8.611], [0.53, 8.291, 12.013], [5.387, 7.601, 8.219], [7.51, 8.94, 7.152], [8.774, 9.727, 12.14], [3.782, 5.725, 14.988], [2.685, 3.723, 7.954], [7.8, 0.941, 7.743], [4.061, 6.078, 11.837], [9.202, 10.196, 5.597], [0.268, 1.761, 10.891], [0.176, 9.542, 5.928], [5.388, 5.966, 14.554], [9.549, 5.746, 5.849], [4.252, 0.777, 13.955], [0.874, 6.028, 10.657], [5.148, 8.707, 5.957], [6.307, 1.23, 8.39], [0.181, 9.492, 7.543], [1.545, 7.409, 11.015], [6.142, 4.662, 15.176], [9.685, 8.595, 9.754], [4.692, 6.287, 10.372], [7.343, 5.181, 9.295], [5.132, 10.328, 6.214], [0.32, 3.056, 15.099], [1.743, 5.409, 6.014], [5.978, 4.854, 8.455], [5.251, 6.325, 12.95], [0.517, 6.892, 7.82], [3.317, 1.767, 9.751], [3.368, 5.16, 16.515], [0.481, 6.482, 6.246], [0.49, 7.967, 5.461], [2.345, 2.781, 5.528], [3.814, 0.568, 5.668], [5.67, 8.734, 10.622], [1.698, 8.328, 9.621], [4.431, 2.808, 20.819], [2.765, 4.144, 6.383], [6.256, 7.944, 6.888], [7.715, 4.224, 10.523], [7.269, 9.965, 16.078], [8.501, 5.274, 8.125], [4.619, 10.399, 15.321], [6.557, 0.323, 5.551], [7.849, 10.387, 6.482], [3.578, 9.728, 16.456], [0.488, 0.144, 10.969], [1.267, 0.123, 5.356], [5.104, 0.09, 12.729], [5.297, 0.058, 7.839], [2.272, 2.344, 8.699], [1.971, 1.234, 7.569], [5.749, 4.013, 7.065], [7.004, 6.656, 6.27], [9.988, 9.322, 11.206], [10.004, 2.257, 25.209], [7.852, 8.017, 17.888], [6.732, 4.104, 21.921], [0.569, 5.772, 21.469], [4.943, 0.392, 21.166], [3.606, 4.006, 25.635], [2.163, 7.505, 24.114], [4.754, 5.754, 25.201], [0.644, 2.21, 21.359], [9.402, 8.915, 14.76], [6.548, 6.214, 19.727], [10.002, 5.756, 25.217], [6.004, 5.755, 23.616], [6.046, 0.504, 25.583], [8.664, 0.363, 20.259], [2.079, 3.953, 21.963], [8.854, 7.508, 25.644], [9.696, 9.032, 20.218], [8.857, 0.513, 25.643], [7.322, 0.426, 22.012], [8.855, 4.005, 25.639], [4.752, 9.252, 25.207], [0.9, 9.351, 21.396], [0.753, 9.25, 23.632], [4.593, 7.715, 21.155], [6.185, 2.157, 21.522], [2.79, 0.43, 17.21], [0.797, 4.008, 25.582], [1.205, 6.081, 19.551], [2.165, 9.303, 19.845], [8.948, 5.755, 18.933], [3.281, 9.253, 23.82], [8.419, 0.134, 18.243], [10.048, 0.554, 21.74], [5.709, 5.886, 21.452], [8.533, 2.258, 23.82], [0.797, 0.506, 25.582], [7.419, 7.507, 24.11], [1.981, 5.974, 16.836], [3.605, 7.504, 25.634], [10.004, 9.256, 25.219], [8.916, 3.582, 19.223], [8.532, 9.259, 23.832], [3.278, 5.755, 23.818], [8.24, 7.454, 20.023], [0.76, 2.255, 23.626], [2.031, 0.618, 21.853], [7.088, 7.482, 21.944], [0.752, 5.759, 23.63], [3.284, 2.254, 23.825], [6.046, 4.011, 25.582], [5.815, 9.202, 21.607], [3.606, 0.503, 25.638], [9.25, 9.384, 16.753], [6.977, 9.296, 19.953], [2.165, 2.856, 19.774], [4.463, 5.64, 17.598], [7.42, 0.508, 24.115], [1.699, 7.508, 21.957], [8.531, 5.758, 23.829], [6.045, 7.501, 25.578], [0.149, 5.925, 17.768], [7.417, 4.008, 24.11], [6.5, 9.784, 17.916], [4.752, 2.255, 25.214], [10.042, 3.95, 21.085], [6.006, 2.261, 23.631], [7.601, 3.609, 17.662], [0.796, 7.507, 25.592], [6.007, 9.251, 23.625], [2.168, 4.004, 24.109], [2.169, 0.504, 24.111], [7.038, 2.294, 11.982], [10.339, 0.491, 16.187], [2.632, 8.686, 15.707], [6.164, 7.246, 15.18], [10.136, 1.798, 19.547], [9.718, 5.507, 15.85], [2.616, 3.425, 13.764], [9.954, 4.565, 11.53], [0.05, 7.875, 17.111], [3.236, 7.259, 19.216], [7.607, 2.199, 20.128], [10.463, 3.911, 17.982], [0.954, 7.504, 14.838], [7.061, 9.204, 13.884], [6.463, 2.242, 16.05], [1.134, 2.142, 17.193], [9.47, 6.739, 21.405], [4.523, 9.006, 17.656], [0.821, 2.489, 9.534], [8.884, 4.002, 13.593], [3.853, 5.244, 20.572], [7.735, 1.215, 13.963], [3.033, 3.587, 16.334], [4.132, 10.347, 10.566], [10.003, 0.942, 13.932], [0.661, 5.258, 13.709], [6.911, 5.854, 17.232], [5.622, 1.048, 17.991], [9.196, 2.067, 11.158], [3.494, 0.74, 19.491]]}, "structure_after_r2SCAN": {"cell_angstrom": [10.5, 10.5, 31.0], "elements": "Si O O O O O O Si O Si O O Si O Si Si O O O O O O O Si O Si Si Si O Si O O Si O Si O O O Si Si O O O O O O Si Si O O O O O O Si Si O O O O O Si Si O O O O Si O Si O Si Hf O O Hf O O Hf Hf Hf O O Hf O O Hf O O O O O O Hf Hf O O Hf O O O O O O O O Hf O O Hf O O Hf Hf O O Hf O O O O O O Hf O Hf O O O Hf O O O Hf Hf Hf Hf O O O O O Hf Hf Pr O O O O O Pr Pr O Pr O O Pr Pr Pr Pr O O O O O O O Pr Pr O Pr O O Pr", "tags": "111010101010111010011001010101100011111010010110000111001101001101000001211112221112221121212212111211121112221221221211222121111212212121212222111111111111111111111111111111", "positions_angstrom": [[9.949, 4.356, 14.207], [3.035, 0.731, 12.733], [3.064, 4.432, 11.64], [4.388, 4.452, 6.241], [2.792, 7.109, 11.869], [7.135, 4.186, 6.174], [4.779, 2.262, 13.944], [8.097, 5.47, 6.55], [0.792, 2.295, 12.061], [2.338, 1.19, 5.986], [6.174, 1.248, 9.98], [5.652, 2.505, 7.619], [5.577, 7.299, 9.803], [7.065, 6.641, 9.972], [3.0, 3.731, 20.094], [0.326, 8.301, 8.611], [0.449, 8.239, 11.931], [5.387, 7.601, 8.219], [7.51, 8.94, 7.152], [8.665, 9.681, 11.92], [3.682, 5.461, 14.509], [2.685, 3.723, 7.954], [7.8, 0.941, 7.743], [3.823, 5.813, 11.528], [9.202, 10.196, 5.597], [0.174, 1.6, 10.722], [0.176, 9.542, 5.928], [5.292, 5.678, 14.104], [9.549, 5.746, 5.849], [4.413, 0.729, 13.561], [0.761, 6.094, 10.408], [5.148, 8.707, 5.957], [6.307, 1.23, 8.39], [0.181, 9.492, 7.543], [1.491, 7.379, 10.92], [6.104, 4.47, 14.809], [9.596, 8.464, 9.661], [4.396, 6.211, 10.085], [7.333, 5.199, 9.28], [5.132, 10.328, 6.214], [0.132, 2.942, 14.722], [1.743, 5.409, 6.014], [5.978, 4.854, 8.455], [5.171, 5.765, 12.483], [0.517, 6.892, 7.82], [3.303, 1.81, 9.754], [3.187, 5.073, 16.058], [0.481, 6.482, 6.246], [0.49, 7.967, 5.461], [2.345, 2.781, 5.528], [3.814, 0.568, 5.668], [5.455, 8.535, 10.799], [1.689, 8.39, 9.607], [4.26, 2.747, 20.183], [2.765, 4.144, 6.383], [6.256, 7.944, 6.888], [7.8, 4.203, 10.429], [7.053, 9.787, 15.553], [8.501, 5.274, 8.125], [4.476, 10.271, 14.885], [6.557, 0.323, 5.551], [7.849, 10.387, 6.482], [3.34, 9.666, 15.951], [0.414, 0.004, 10.74], [1.267, 0.123, 5.356], [5.555, 0.212, 12.527], [5.297, 0.058, 7.839], [2.272, 2.344, 8.699], [1.971, 1.234, 7.569], [5.749, 4.013, 7.065], [7.004, 6.656, 6.27], [9.905, 9.232, 11.062], [9.855, 2.222, 24.608], [7.67, 7.952, 17.392], [6.567, 4.061, 21.328], [0.404, 5.769, 20.914], [4.757, 0.344, 20.662], [3.457, 3.971, 25.034], [2.014, 7.47, 23.513], [4.605, 5.719, 24.601], [0.479, 2.145, 20.8], [9.239, 8.794, 14.349], [6.401, 6.167, 19.163], [9.853, 5.722, 24.616], [5.855, 5.72, 23.016], [5.897, 0.469, 24.982], [8.468, 0.349, 19.656], [1.95, 3.896, 21.363], [8.705, 7.473, 25.043], [9.529, 9.056, 19.498], [8.708, 0.478, 25.043], [7.158, 0.387, 21.42], [8.706, 3.97, 25.038], [4.604, 9.217, 24.606], [0.7, 9.278, 20.777], [0.604, 9.215, 23.031], [4.446, 7.664, 20.557], [5.998, 2.108, 20.929], [2.618, 0.425, 16.668], [0.648, 3.973, 24.981], [1.096, 6.016, 19.024], [1.975, 9.262, 19.263], [8.824, 5.761, 18.487], [3.132, 9.218, 23.219], [8.118, 0.16, 17.652], [9.867, 0.499, 21.151], [5.54, 5.834, 20.856], [8.384, 2.223, 23.219], [0.648, 0.472, 24.981], [7.27, 7.472, 23.509], [1.855, 5.992, 16.334], [3.456, 7.47, 25.033], [9.856, 9.221, 24.618], [8.756, 3.607, 18.771], [8.383, 9.224, 23.232], [3.129, 5.72, 23.218], [8.088, 7.457, 19.489], [0.611, 2.221, 23.025], [1.851, 0.572, 21.254], [6.939, 7.435, 21.361], [0.603, 5.725, 23.029], [3.135, 2.219, 23.224], [5.898, 3.977, 24.981], [5.638, 9.159, 21.024], [3.457, 0.468, 25.037], [9.072, 9.302, 16.302], [6.799, 9.249, 19.39], [1.991, 2.787, 19.167], [4.315, 5.581, 17.096], [7.271, 0.473, 23.515], [1.602, 7.471, 21.377], [8.382, 5.723, 23.228], [5.896, 7.466, 24.977], [0.01, 5.884, 17.275], [7.268, 3.973, 23.509], [6.258, 9.669, 17.36], [4.604, 2.22, 24.614], [9.886, 3.937, 20.608], [5.858, 2.226, 23.031], [7.445, 3.636, 17.255], [0.647, 7.472, 24.991], [5.858, 9.216, 23.024], [2.019, 3.97, 23.508], [2.02, 0.469, 23.51], [7.054, 2.455, 11.907], [10.21, 0.358, 15.841], [2.396, 8.686, 15.144], [6.007, 7.034, 14.628], [9.948, 1.782, 18.99], [9.592, 5.467, 15.363], [2.511, 3.214, 13.427], [10.095, 4.374, 11.145], [-0.124, 7.802, 16.658], [3.077, 7.207, 18.664], [7.44, 2.181, 19.584], [10.264, 3.906, 17.509], [0.738, 7.386, 14.375], [6.937, 8.909, 13.399], [6.429, 2.172, 15.757], [0.904, 2.082, 16.799], [9.434, 6.938, 20.892], [4.251, 8.908, 17.162], [0.77, 2.488, 9.473], [8.794, 4.037, 13.116], [3.707, 5.185, 19.97], [7.74, 1.46, 13.882], [2.751, 3.522, 15.954], [4.119, 10.422, 10.621], [9.822, 0.815, 13.626], [0.649, 5.093, 13.328], [6.746, 5.804, 16.769], [5.392, 0.924, 17.589], [9.117, 1.912, 10.958], [3.334, 0.693, 18.938]]}, "notes_on_the_results": {"known_limit": "Where our DFT code holds a lanthanide's 4f shell in the core, it uses pslibrary's PAW files with an added f projector. That projector was set by agreement with VASP, so a repeat in VASP isn't wholly independent. "}, "run_times": ["melt and quench of 2 cells with the learned potential PET-MAD, 64 runs (174 atoms): 2,315 to 6,805 s each on 4 vCPUs (AMD EPYC, Intel Xeon).", "r²SCAN relaxation in our DFT code, 128 runs (174 atoms): 188 to 1,014 s each on 16 vCPUs (AMD EPYC, Intel Xeon).", "HSE06 single point in our DFT code, 4 runs (174 atoms): 614 to 946 s each on 16 vCPUs (AMD EPYC, Intel Xeon)."]}